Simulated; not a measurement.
{"formula": "C2H5ClN6PbS", "space_group": "P2_1/c", "property": "refractive index and optical absorption", "method": {"name": "r²SCAN+rVV10 by independent particles, moved to HSE06's gap, without excitons, local fields, phonons or spin–orbit coupling", "program": "dft", "known_error": "In our tests on 54 crystals with direct gaps over 1.2 eV, it missed the refractive index measured below the gap by 3% on average, while Abbe numbers were about a quarter too high, and absorption near the edge was often only half the measured."}, "notes": ["Local fields would lower the index and the absorption most for light polarised perpendicular to its layers. In our tests on four layered semiconductors, that index less the one within the layers was 0.2 to 0.6 too high, so a large birefringence may be half the real one, and a small one many times too small or of the wrong sign. If p, d or f levels of Pb form a band edge, spin–orbit coupling mixes them, which can brighten a weak or forbidden transition, though not one that parity forbids, and can shrink the spread between polarisations.", "The onsets share the error of HSE06's gap. In our tests on ten halides of Tl or Pb, HSE06 without spin–orbit coupling missed the measured gap by 0.3 eV on average, either way.", "In our tests on five halides of Tl or Pb, HSE06's gap with the coupling was 0.4 to 1.0 eV narrower than the measured one.", "Coordinates of k are in the reciprocal axes of the conventional cell.", "The remaining notes are on the crystal's structure and ground state.", "Without spin–orbit coupling, the gap in r²SCAN+rVV10 of a halide of Tl or Pb is typically about 10% too narrow.", "With spin–orbit coupling a gap in r²SCAN+rVV10 is usually too narrow, so it needn't be nearer the real one than the gap without."], "caution": "Some of these results are doubtful; see the notes after them.", "values": {"refractive_index_at_long_wavelengths": 1.97, "electronic_permittivity": 3.88, "refractive_index_at_589_nm": 2.03, "refractive_index_at_589_nm_by_polarisation": {"nearly perpendicular to the ab plane": 1.97, "at 5° from a": 2.05, "along b": 2.08}, "birefringence_at_long_wavelengths": 0.112, "birefringence_at_589_nm": 0.111, "abbe_number": 21, "onset_of_direct_absorption_at_1_per_μm_eV": 4.17, "onset_above_band_gap_eV": 0.04, "onset_of_direct_absorption_at_10_per_μm_eV": 4.34, "direct_absorption_at_589_nm_per_μm": 0, "efficiency_of_an_ideal_solar_cell_0.5_μm_thick_by_direct_absorption_percent": 0.0}, "structure": {"cell": {"a": 9.494, "b": 11.341, "c": 7.449, "beta": 107.09}, "sites": [["Pb", "4e", 0.1589, 0.1626, 0.4313], ["C", "4e", 0.1203, 0.7404, 0.9232], ["C", "4e", 0.269, 0.6059, 0.8708], ["N", "4e", 0.0695, 0.636, 0.9521], ["N", "4e", 0.1648, 0.5509, 0.9226], ["N", "4e", 0.2483, 0.7238, 0.8734], ["N", "4e", 0.3373, 0.6919, 0.3236], ["N", "4e", 0.3658, 0.0657, 0.2845], ["N", "4e", 0.3848, 0.5551, 0.8309], ["H", "4e", 0.2729, 0.6189, 0.2811], ["H", "4e", 0.3388, 0.0757, 0.1416], ["H", "4e", 0.4192, 0.6683, 0.4421], ["H", "4e", 0.4633, 0.1073, 0.3429], ["H", "4e", 0.445, 0.6041, 0.7643], ["S", "4e", 0.0421, 0.6249, 0.4325], ["Cl", "4e", 0.3521, 0.123, 0.8298]], "relaxed_in": "r²SCAN+rVV10", "starting_structure": "a measured one from the Crystallography Open Database"}, "ground_state": {"method": "r²SCAN+rVV10", "program": "dft", "energy_above_hull_meV_per_atom": 268, "magnetic_order": "none"}, "notes_on_the_results": {"notes": ["Every transition is moved up by 0.69 eV, which makes the least direct gap 4.14 eV, as in HSE06. That is also its band gap, to within 0.02 eV.", "The transition across r²SCAN+rVV10's least direct gap, at a point near k = (0.43, 0, −0.06), is weak: its Kane energy 2|p|²/m is 0.04 eV, as a mean over polarisations. The first transition at that point whose mean Kane energy is 1 eV or more lies 0.99 eV higher.", "Some polarisation reaches 1 per μm at 4.16 eV, and at 4.39 eV all of them do, a spread of 0.22 eV. The first polarisation lies along b and the last at 16° from a, 90° apart.", "Up to 11 eV, the mean ε₂, smoothed by 0.1 eV, has peaks of 2.7 at 4.6 eV, 4.9 at 6.3 eV and 4.0 at 7.2 eV.", "Spin–orbit coupling, which is left out, narrows the least direct gap by 0.37 eV, and may move the onsets by as much.", "The remaining notes are on the crystal's structure and ground state.", "The ground state's band edges weren't searched for again with spin–orbit coupling, so its gap with that may be too wide."]}, "run_times": {"this_property": ["HSE06 single point with band energies (64 atoms, 8 k-points, bands at 6 k-points): 41 s on 32 vCPUs (AMD EPYC).", "r²SCAN+rVV10 single point with independent-particle optics (64 atoms, 24 k-points, 313 bands, k·p interpolation between the k-points): 63 s on 16 vCPUs (AMD EPYC).", "r²SCAN+rVV10 single point with independent-particle optics (64 atoms, 24 k-points, 1 k-point for the optics, 95 empty bands): 38 s on 16 vCPUs (AMD EPYC).", "Together these used 49 vCPU-minutes."]}}